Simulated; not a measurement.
{"formula": "FePd8Al2", "space_group": "C2/m", "property": "electric field gradients and quadrupole couplings", "method": {"name": "r²SCAN", "program": "our DFT code", "known_error": "In our tests on 74 crystals, none a known magnet or with a U, 83 quadrupole couplings lay typically 10% from the measured ones, but small ones can be far off, and in four salts with nearly degenerate d orbitals Fe's Mössbauer splittings were mostly 1.6 to 3 times too large."}, "notes": ["The gradients are for atoms at rest. Vzz is the tensor's principal value of largest size. A coupling is the size of eQVzz/h, for the isotope's tabulated quadrupole moment Q (Stone, IAEA, INDC(NDS)-0833, 2021). A site's number counts its element's sites in the structure's order.", "The gradients are those of the magnetic state, whose order, uneven filling of the orbitals or slight distortion can give a site a gradient or an asymmetry that the structure's symmetry forbids. Where it makes a site's atoms differ, the largest is given. An NQR line leaves out the hyperfine field of that order, which would split it.", "The remaining notes are on the crystal's structure and ground state.", "r²SCAN puts the magnetic metals Cr, Fe and Co too low in energy beside many of their compounds, so one that has been made can seem unstable, most of all where that element is among its competing phases.", "r²SCAN can give a metal moments that are too large, or that the real one lacks, and can choose the wrong order."], "caution": "Some of these results are doubtful; see the notes after them.", "structure": {"cell": {"a": 13.496, "b": 4.059, "c": 6.181, "beta": 109.54}, "sites": [["Fe", "2a", 0, 0, 0], ["Pd", "4i", 0.105, 0, 0.4618], ["Pd", "4i", 0.1753, 0, 0.9299], ["Pd", "4i", 0.3453, 0, 0.7848], ["Pd", "4i", 0.4607, 0, 0.2651], ["Al", "4i", 0.284, 0, 0.3438]], "relaxed_in": "r²SCAN", "starting_structure": "a calculated one from the Alexandria database"}, "values": {"sites": {"Fe": {"Vzz_1e21_V_per_m2": -4.85, "asymmetry": 0.43}, "Pd1": {"Vzz_1e21_V_per_m2": 3.12, "asymmetry": 0.01, "isotope": "105Pd", "quadrupole_coupling_size_MHz": 49.8, "highest_NQR_line_MHz": 14.9}, "Pd2": {"Vzz_1e21_V_per_m2": -2.04, "asymmetry": 0.83, "isotope": "105Pd", "quadrupole_coupling_size_MHz": 32.6, "highest_NQR_line_MHz": 8.87}, "Pd3": {"Vzz_1e21_V_per_m2": 5.23, "asymmetry": 0.96, "isotope": "105Pd", "quadrupole_coupling_size_MHz": 83.5, "highest_NQR_line_MHz": 22.2}, "Pd4": {"Vzz_1e21_V_per_m2": 3.47, "asymmetry": 0.35, "isotope": "105Pd", "quadrupole_coupling_size_MHz": 55.4, "highest_NQR_line_MHz": 16.3}, "Al": {"Vzz_1e21_V_per_m2": -1.05, "asymmetry": 0.71, "Vzz_axis": "at 17° to its shortest bond (to Pd)", "isotope": "27Al", "quadrupole_coupling_size_MHz": 3.74, "highest_NQR_line_MHz": 1.04}}}, "ground_state": {"method": "r²SCAN", "program": "our DFT code", "energy_above_hull_meV_per_atom": 35, "magnetic_order": "ferromagnetic"}, "notes_on_the_results": {"notes": ["By Löwdin's projections, Al's p orbital along the axis of Vzz holds 0.76 electrons, and the two across it 0.70 each on average. These counts move charge from anions to cations, so they compare only between sites with like neighbours, and to about 0.03 electron. In our tests an imbalance of under 0.2 electron followed the gradient poorly.", "The gradient at Pd1, Pd2, Pd3 and Pd4 is what is left of large parts that cancel. In our repeats of gradients over 0.3 × 10²¹ V/m² that passed our other checks, our DFT code's and VASP's sizes differed by over a quarter at 3 of 36 sites of Pd and 12 of 55 of Pt.", "At Fe, Pd1, Pd2, Pd3 and Pd4, a coarser mesh of k-points may change the gradient by up to a quarter, or by 0.04 × 10²¹ V/m² where it is small.", "Where the asymmetry is near 1, Vzz's sign and axis say little."]}, "run_times": {"this_property": ["Our DFT code, r²SCAN single point with electric field gradients, 2 runs (11 atoms, spin-polarised): 55 s (576 k-points) and 2.1 min (1,280 k-points) on 16 vCPUs (AMD EPYC).", "Our DFT code, r²SCAN single point (11 atoms, 576 k-points, spin-polarised): 60 s on 16 vCPUs (AMD EPYC).", "Together these used 64 vCPU-minutes."]}}